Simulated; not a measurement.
{"material": "amorphous Fe₈₁B₁₃.₅Si₃.₅C₂", "nominal_atomic_percent": {"B": 13.5, "C": 2.0, "Fe": 81.0, "Si": 3.5}, "how_its_cells_were_made": "The learned potential PET-OMat-S 1.0 cooled 4 melts of about 102 atoms (starting temperature 2400 to 2700 K) at 65 to 75 K/ps, with its pressure corrected to DFT's, to 45% of their starting temperature, and then to 300 K in a few ps. VASP, in r²SCAN at one k-point, with collinear spin from a ferromagnetic start, then relaxed each glass's atoms and volume at 0 K. So fast a quench leaves more disorder than a real glass has, and the composition may really crystallise or unmix.", "cell": "Number 2 of 4. One cell's values scatter about the glass's.", "atoms_in_the_cell": {"B": 14, "C": 2, "Fe": 83, "Si": 4}, "structure": {"method": "A learned potential's quench, relaxed in r²SCAN by VASP.", "cubic_cell_side_angstrom": 10.411, "positions_angstrom": {"B": [[2.29, 5.4, 2.46], [2.66, 6.88, 9.1], [1.58, 9.79, 9.22], [7.83, 2.29, 2.74], [3.5, 5.35, 3.71], [5.85, 4.61, 5.67], [0.54, 2.33, 4.46], [8.63, 5.27, 3.72], [1.97, 9.83, 1.86], [5.05, 0.58, 2.69], [8.52, 6.38, 2.31], [4.13, 7.91, 6.4], [3.4, 1.8, 8.85], [9.9, 8.75, 5.38]], "C": [[5.35, 8.19, 1.28], [6.6, 1.84, 10.14]], "Fe": [[6.14, 3.95, 0.12], [10.31, 0.47, 8.86], [9.66, 7.11, 4.06], [3.8, 5.35, 5.81], [8.48, 8.47, 1.97], [8.45, 9.01, 8.49], [3.78, 7.47, 4.41], [2.02, 0.78, 7.65], [4.42, 6.76, 7.99], [1.54, 2.98, 9.14], [10.21, 6.85, 6.44], [9.05, 6.52, 8.57], [0.29, 9.6, 0.67], [2.02, 5.77, 0.41], [8.11, 2.58, 0.65], [1.41, 8.24, 4.9], [0.66, 9.2, 7.14], [6.79, 0.55, 1.46], [4.09, 9.72, 1.34], [10.13, 7.06, 0.74], [0.68, 7.83, 9.04], [0.17, 5.35, 2.49], [2.49, 1.64, 5.11], [9.02, 0.6, 2.32], [10.03, 4.28, 4.92], [7.88, 5.48, 5.85], [2.35, 8.45, 0.21], [6.87, 0.33, 6.57], [9.98, 4.39, 0.35], [7.97, 8.07, 6.33], [5.4, 4.57, 7.8], [4.46, 0.61, 7.17], [6.26, 6.52, 1.68], [1.59, 6.0, 4.46], [5.67, 8.84, 7.64], [4.64, 8.06, 9.94], [6.05, 2.65, 6.31], [7.97, 1.4, 8.59], [4.12, 4.34, 1.9], [7.01, 8.35, 0.04], [5.99, 9.06, 2.84], [4.74, 1.01, 4.77], [5.58, 9.08, 5.21], [1.96, 3.69, 3.8], [7.54, 4.46, 2.18], [5.73, 2.66, 2.62], [10.34, 1.81, 0.52], [0.64, 0.19, 5.14], [9.66, 2.94, 8.86], [7.65, 4.21, 8.58], [9.04, 1.63, 4.6], [2.15, 0.96, 0.22], [3.2, 9.83, 3.54], [5.6, 5.38, 3.74], [1.02, 1.17, 2.75], [1.71, 3.43, 1.34], [3.68, 3.49, 9.95], [6.72, 6.69, 8.51], [3.34, 1.82, 2.56], [3.44, 2.93, 7.04], [4.37, 3.41, 4.51], [3.04, 9.6, 5.91], [7.17, 7.24, 3.96], [6.27, 10.36, 9.39], [5.85, 6.72, 6.03], [6.85, 0.85, 3.91], [8.26, 9.47, 4.35], [2.98, 4.97, 8.28], [3.93, 6.95, 2.05], [7.96, 5.82, 0.2], [3.92, 10.33, 9.43], [4.82, 1.67, 0.59], [9.77, 3.11, 2.72], [4.55, 5.7, 10.16], [8.37, 2.71, 6.59], [0.78, 5.44, 8.77], [1.66, 7.58, 2.44], [2.17, 6.93, 6.85], [0.16, 9.3, 3.17], [2.99, 8.74, 8.1], [5.49, 2.22, 8.61], [7.34, 3.57, 4.4], [0.51, 2.48, 6.55]], "Si": [[1.58, 4.6, 6.4], [9.63, 4.61, 7.21], [9.2, 0.22, 6.65], [8.58, 10.3, 0.07]]}}, "density": {"method": "The volume that VASP's r²SCAN gave after the learned potential's quench.", "known_error": "Against 31 measured amorphous metals it was 3% high on average, and its root-mean-square error in a change was 9%.", "g_per_cm3": 7.25}}